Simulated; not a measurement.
{"formula": "Ag3TaTe4", "space_group": "P-43m", "property": "spin–orbit splittings at the band edges", "method": {"name": "r²SCAN with spin–orbit coupling", "program": "dft", "known_error": "In our tests on 11 semiconductors with no atom heavier than tellurium, r²SCAN's split-off energies were typically 5% under the measured ones (in Carrier and Wei, arXiv:cond-mat/0403409), while its gaps are usually too narrow, and its spin splittings have had only one test against measurement (Sakano et al., arXiv:1205.3005)."}, "notes": ["The bands, and so the gap, were made self-consistent with spin–orbit coupling, with no atom moved.", "Coordinates of k are in the reciprocal axes of the conventional cell.", "The remaining notes are on the crystal's structure and ground state.", "r²SCAN+rVV10 puts Cu's and Ag's filled d levels too high, so such a compound's gap is typically 0.6 to 1.1 eV too narrow, and can close.", "With spin–orbit coupling a gap in r²SCAN+rVV10 is usually too narrow, so it needn't be nearer the real one than the gap without."], "structure": {"cell": {"a": 6.353}, "sites": [["Ag", "3c", 0, 0.5, 0.5], ["Ta", "1b", 0.5, 0.5, 0.5], ["Te", "4e", 0.2548, 0.2548, 0.2548]], "relaxed_in": "r²SCAN+rVV10", "starting_structure": "a calculated one from the Alexandria database"}, "values": {"r²SCAN_gap_without_the_coupling_eV": 1.45, "r²SCAN_gap_with_the_coupling_eV": 1.33, "valence_top_at": "near k = (0.5, 0.49, 0.49)", "conduction_bottom_at": "near k = (0.5, 0.04, 0)", "valence_split_off_energy_eV": 0.3, "valence_spin_splitting_meV": 2, "conduction_spin_splitting_meV": 30, "conduction_spin_splitting_coefficient_α_eV_Å": 0.37}, "ground_state": {"method": "r²SCAN+rVV10", "program": "dft", "energy_above_hull_meV_per_atom": 0, "magnetic_order": "none"}, "notes_on_the_results": {"notes": ["Without the coupling, the valence edge at R is a threefold level. With it, the edge there is fourfold, counting spins, and a twofold level lies 302 meV lower, which is the split-off energy.", "Without the coupling, the conduction edge isn't a threefold level that lies clear of the other bands, so it gets no split-off energy.", "Spins at the valence edge: the band's two branches lie 2.1 meV apart. The edge lies 0.015 Å⁻¹ from R, where time reversal makes them meet, and 1.1 meV higher than the band there. At R the level is fourfold, or nearly, so no one linear coefficient describes it. In the directions that were tried, a step of 0.004 Å⁻¹ parts the two levels nearest the gap as an α of up to 0.07 eV Å would, which doesn't count.", "Spins at the conduction edge: the band's two branches lie 30 meV apart. The edge lies 0.041 Å⁻¹ from X, where time reversal makes them meet, and 7.8 meV lower than the band there. Near X they part by 2αk, with a linear coefficient α of 0.37 eV Å across [1 0 0] and next to nothing along it. The spins turn the opposite way to k as k goes round the point, in Dresselhaus's pattern. Their component along any one axis makes up at most 50% of their squared length, with each direction of k weighted by its splitting squared. The points that are equivalent to it, or nearly, have other axes, and over them all the share is 33%. Rashba's pattern makes up 0% of the spins' squared length, with the same weights."]}, "run_times": {"this_property": ["r²SCAN single point, 2 runs (8 atoms): 11 s (256 k-points) and 12 s (32 k-points) on 4 vCPUs (AMD EPYC).", "r²SCAN single point with band energies, 2 runs (8 atoms, 32 k-points): 11 s (bands at 13 k-points) and 16 s (bands at 19 k-points) on 4 vCPUs (AMD EPYC).", "r²SCAN+SOC single point with band energies (8 atoms, 32 k-points, with a search for the band edges over many further k-points): 30 s on 16 vCPUs (AMD EPYC).", "Together these used 11 vCPU-minutes."]}}